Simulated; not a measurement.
{"formula": "InOCl", "space_group": "Pmmn", "property": "dielectric response", "method": {"name": "r²SCAN perturbation theory for the field, and r²SCAN+rVV10 finite displacements for the vibrations, at 0 K", "program": "dft", "known_error": "In our tests against measurements, in r²SCAN, electronic permittivities of main-group and closed-shell compounds were typically 4% too high (65 crystals), and static ones under 20 were 4% off (85, mostly measured at room temperature)."}, "notes": ["The indices and the reflectance, at normal incidence, hold well below the gap and above the vibrations, and the polarisability is by Clausius and Mossotti's relation. A single permittivity is a mean over directions, and the single index and the reflectance follow from the mean electronic permittivity. The principal indices are listed lowest first, and the birefringence is their spread.", "Tensors have x along a and y in the plane of a and b, and a Born tensor is that of the atom at its site's listed position, with a row for each direction of the field.", "The listed frequencies are harmonic, at Γ and transverse, with each degenerate set given once. Stability away from Γ wasn't calculated.", "The remaining notes are on the crystal's structure and ground state.", "The gap in r²SCAN+rVV10 is typically 20 to 30% too narrow, by our tests."], "caution": "The crystal's structure or ground state is in some doubt; see the notes after the results.", "values": {"static_permittivity": 7.17, "electronic_permittivity": 3.45, "ionic_permittivity": 3.72, "refractive_index": 1.86, "principal_refractive_indices": [1.809, 1.82, 1.939], "birefringence": 0.13, "reflectance_below_the_gap": 0.09, "electronic_polarisability_Å3_per_formula_unit": 6.23, "static_permittivity_tensor": [[9.54, 0, 0], [0, 7.19, 0], [0, 0, 4.77]], "electronic_permittivity_tensor": [[3.76, 0, 0], [0, 3.31, 0], [0, 0, 3.27]], "born_charges_e": [{"site": "In", "mean": 3.15, "tensor": [[3.66, 0, 0], [0, 3.18, 0], [0, 0, 2.6]]}, {"site": "O", "mean": -2.09, "tensor": [[-2.11, 0, 0], [0, -2.65, 0], [0, 0, -1.5]]}, {"site": "Cl", "mean": -1.06, "tensor": [[-1.55, 0, 0], [0, -0.53, 0], [0, 0, -1.1]]}], "infrared_active_frequencies_cm-1": [78, 174, 274, 290, 450, 488], "permittivity_that_each_adds": [0.68, 0.58, 0.27, 1.35, 0.23, 0.61], "other_optical_frequencies_cm-1": [84, 103, 161, 161, 190, 304, 357, 427, 641], "highest_polar_longitudinal_frequency_cm-1": 610}, "structure": {"origin_choice": 2, "cell": {"a": 3.533, "b": 4.077, "c": 8.064}, "sites": [["In", "2a", 0.25, 0.25, 0.1233], ["O", "2b", 0.25, 0.75, 0.0459], ["Cl", "2b", 0.25, 0.75, 0.6535]], "relaxed_in": "r²SCAN+rVV10", "starting_structure": "a calculated one from the Materials Project"}, "ground_state": {"method": "r²SCAN+rVV10", "program": "dft", "energy_above_hull_meV_per_atom": 0, "magnetic_order": "none"}, "notes_on_the_results": {"notes": ["Light that passes straight through the layers has indices of 1.820 and 1.939, which differ by 0.119.", "For a field straight across the layers the static permittivity is 4.77. Of the 3.72 that the ions add to the mean permittivity, 1.35 comes from the vibration at 290 cm⁻¹ (kinetic energy 85% O and 14% In), 0.68 from that at 78 cm⁻¹ (79% Cl and 20% In) and 0.61 from that at 488 cm⁻¹ (89% O and 11% In). The polar vibrations' mean frequency, weighted by what each adds and taken over inverse squares, is 156 cm⁻¹.", "The lowest optical vibration's kinetic energy is 79% Cl and 20% In, and the highest one's 97% O.", "The structure's symmetry forbids piezoelectricity.", "The remaining notes are on the crystal's structure and ground state.", "Learned potentials relaxed some other structures of this formula and put them higher, and DFT didn't calculate them, so one may still be lower."]}, "run_times": {"this_property": ["r²SCAN+rVV10 finite-difference Γ-point phonons with their ground state (6 atoms, 80 k-points): 15 s on 16 vCPUs (AMD EPYC).", "r²SCAN DFPT permittivity and Born charges with their ground state (6 atoms, 80 k-points, further k-points of its own for the field's response): 21 s on 4 vCPUs (AMD EPYC).", "Together these used 5.4 vCPU-minutes."]}}